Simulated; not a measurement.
{"material": "amorphous As₄₀Se₆₀", "family": "infrared chalcogenide glasses", "design": {"base": "Se", "second": "As", "second_percent": 40, "third": null, "third_percent": 0, "fourth": null, "fourth_percent": 0}, "nominal_atomic_percent": {"As": 40.0, "Se": 60.0}, "method": "One cell of this glass, which learned potentials quenched from the melt and DFT then relaxed. One cell's values scatter about the glass's. The melts were cooled under a load, which was chosen to bring six trial glasses near their measured densities. So fast a quench leaves more disorder than a real glass has, and the composition may really crystallise or unmix. VASP then calculated the cells in r²SCAN+rVV10 at one k-point, without spin. A cell counts as relaxed if no force is over 0.15 eV/Å. A learned potential proposes how the ions follow a strain or a field, and directions in which it slides are pinned. That can leave one cell's modulus a fifth too high. The moduli are Voigt's averages, an upper bound. Neighbours are counted within 0.4 Å of the sum of their covalent radii but not across four-membered rings, and their means are over the atoms. The mean bond length averages each kind of bond's median. The formation energy is from the elements' crystals and molecules, whose runs had their own cutoff and k-meshes, with no correction. The electrons' responses are plain r²SCAN's. The spectrum is of independent electrons on a finer mesh, with the empty bands raised by HSE06's shift. Tauc's line is fitted where α is 100,000 to 400,000 per cm. The index is at 1550 nm, from that spectrum alone. The index leaves out the defects' absorption, below the Tauc gap or under 0.25 eV in r²SCAN. A nearly gapless cell's index can be a fifth from the others'.", "check_against_measurements": {"summary": "Against measurements on chalcogenide films and glasses, this method's mean error, and its root-mean-square error in a change, were: density 3% low and 4% (32 cases, and 1 with no value); Young's modulus 14% low and 20% (32 cases); index 7% high and 11% (18 cases); dielectric constant κ 4% high and 24% (8 cases, and 2 with no value); Tauc gap 22% low and 29% (27 cases). Over amorphous materials of all sorts, they were 1% high and 2% for 50 bond lengths, and 1% high and 13% for 53 coordination numbers. Between like materials the Tauc gap did no better than predicting no change. There were too few cases to judge dielectric constant κ. No formation energy or thermal conductivity was compared.", "properties": {"density": {"bar": "met", "least_change_taken_as_resolved": "10%"}, "Young's modulus": {"bar": "missed, with an error in a change of 20%, against a bar of 13% and 44% for predicting no change", "least_change_taken_as_resolved": "22%"}, "refractive index": {"bar": "missed, with an error in a change of 11%, against a bar of 3.5% and 22% for predicting no change", "least_change_taken_as_resolved": "13%"}, "mean bond length": {"bar": "missed, with an error in a change of 2.7% among films, against a bar of 2% and 22% for predicting no change", "least_change_taken_as_resolved": "4%"}, "mean coordination number": {"bar": "missed, with an error in a change of 13% (15% among films), against a bar of 10% and 69% for predicting no change", "least_change_taken_as_resolved": "17%"}}, "failed": {"Tauc gap, between like materials": "an error in a change of 29%, against a bar of 9% and 24% for predicting no change"}}, "atoms_in_the_cell": {"As": 40, "Se": 60}, "density_g_per_cm3": 4.312, "youngs_modulus_gpa": 13.617, "mean_coordination": 2.4, "mean_bond_length_angstrom": 2.429, "formation_energy_ev_per_atom": -0.04, "static_dielectric_constant": 9.965, "refractive_index": 2.779, "tauc_gap_ev": 1.643, "bulk_modulus_gpa": 12.281, "shear_modulus_gpa": 5.177, "electronic_dielectric_constant": 7.384, "hse06_gap_between_levels_at_gamma_ev": 1.973, "failures": [], "structure_from_the_learned_potential": {"cubic_cell_side_angstrom": 14.379, "positions_angstrom": {"As": [[9.853, 1.405, 11.289], [5.509, 12.124, 0.85], [14.363, 14.248, 2.68], [8.995, 14.318, 8.111], [13.426, 6.396, 13.191], [12.348, 1.401, 8.822], [10.65, 7.921, 1.074], [8.569, 5.0, 1.082], [5.376, 4.666, 2.786], [5.762, 8.59, 1.367], [6.972, 3.002, 8.141], [0.045, 9.354, 5.607], [5.59, 8.559, 11.128], [9.643, 1.784, 0.634], [1.628, 7.014, 11.059], [4.786, 5.359, 11.117], [1.722, 12.652, 8.72], [13.286, 5.172, 5.001], [4.663, 11.967, 7.029], [11.032, 5.774, 4.158], [14.017, 9.864, 10.903], [2.923, 7.607, 6.936], [9.079, 10.852, 10.163], [7.827, 4.577, 5.152], [2.029, 4.578, 0.236], [5.326, 1.154, 0.287], [13.558, 13.217, 11.121], [3.637, 13.917, 13.736], [11.226, 11.357, 12.78], [13.115, 2.816, 5.758], [10.696, 7.79, 9.256], [9.069, 11.116, 6.673], [2.985, 10.175, 2.589], [1.869, 2.169, 0.894], [7.039, 12.044, 4.304], [11.228, 10.017, 3.945], [13.733, 11.297, 1.047], [5.74, 11.629, 11.809], [14.278, 4.006, 3.073], [10.174, 4.528, 9.359]], "Se": [[9.841, 3.663, 4.194], [1.1, 6.362, 7.875], [2.534, 11.607, 5.723], [6.388, 2.924, 4.16], [13.703, 6.302, 10.784], [1.632, 5.517, 2.416], [3.89, 13.677, 8.475], [6.831, 14.045, 1.452], [12.152, 2.265, 11.06], [6.266, 4.449, 0.546], [10.919, 9.616, 6.312], [2.468, 1.553, 13.03], [9.564, 3.712, 13.605], [8.452, 8.711, 9.217], [0.874, 0.132, 9.941], [3.76, 9.569, 0.354], [11.933, 2.217, 1.284], [11.608, 5.794, 1.798], [0.055, 13.499, 0.369], [13.531, 3.35, 8.082], [11.3, 11.452, 0.813], [4.951, 7.044, 9.377], [10.403, 6.23, 11.087], [2.454, 4.766, 11.126], [1.764, 7.925, 4.823], [3.889, 10.306, 10.958], [7.23, 9.988, 5.589], [13.075, 8.418, 3.8], [6.911, 11.814, 9.686], [13.962, 8.181, 7.727], [4.085, 12.301, 2.789], [1.043, 13.25, 6.471], [8.672, 7.103, 14.308], [6.003, 13.575, 5.889], [12.067, 9.187, 12.158], [4.977, 13.904, 11.757], [10.263, 6.15, 7.53], [10.263, 13.725, 10.104], [12.068, 0.583, 2.981], [7.815, 4.45, 9.863], [7.076, 0.864, 9.233], [4.67, 3.276, 8.913], [9.366, 12.634, 4.798], [9.822, 0.109, 13.285], [13.04, 11.542, 9.435], [4.662, 8.681, 3.532], [7.083, 6.29, 3.568], [0.966, 2.649, 4.796], [3.366, 3.74, 6.98], [3.918, 1.854, 2.144], [4.217, 5.713, 6.067], [0.594, 11.611, 12.286], [13.918, 11.965, 3.386], [7.218, 10.534, 1.365], [8.91, 10.686, 12.596], [10.24, 1.935, 7.559], [4.713, 7.132, 12.836], [14.213, 4.158, 13.749], [1.098, 7.615, 13.404], [9.464, 8.626, 3.055]]}}, "structure_relaxed_by_dft": {"cubic_cell_side_angstrom": 14.388, "positions_angstrom": {"As": [[9.824, 1.347, 11.601], [5.443, 12.023, 0.717], [0.034, 14.074, 2.832], [8.92, 14.267, 8.258], [13.39, 6.356, 13.139], [12.197, 1.453, 8.791], [10.652, 7.951, 1.053], [8.811, 4.92, 1.104], [5.529, 4.509, 2.518], [5.71, 8.516, 1.474], [7.001, 2.975, 8.128], [14.323, 9.417, 5.791], [5.598, 8.366, 11.312], [10.018, 1.712, 0.782], [1.65, 6.889, 11.032], [4.787, 5.099, 11.295], [1.647, 12.86, 8.588], [13.362, 5.301, 5.042], [4.549, 12.256, 6.81], [11.088, 5.95, 4.249], [14.005, 9.816, 10.913], [2.928, 7.685, 7.067], [8.99, 10.881, 10.208], [7.766, 4.75, 5.135], [2.063, 4.644, 0.236], [5.236, 1.009, 0.002], [13.509, 13.203, 11.116], [3.415, 13.802, 13.764], [11.172, 11.302, 12.781], [13.107, 2.917, 5.687], [10.604, 7.867, 9.126], [9.062, 11.2, 6.726], [2.987, 10.189, 2.649], [1.929, 2.23, 0.961], [7.085, 12.117, 4.223], [11.204, 10.106, 3.946], [13.803, 11.305, 0.96], [5.573, 11.6, 11.75], [0.026, 4.197, 3.088], [10.22, 4.55, 9.11]], "Se": [[9.881, 3.837, 4.368], [1.091, 6.316, 7.843], [2.349, 11.969, 5.597], [6.414, 2.978, 4.185], [13.73, 6.181, 10.73], [1.82, 5.646, 2.441], [3.818, 13.93, 8.315], [6.864, 13.947, 1.063], [11.842, 2.564, 10.921], [6.669, 4.007, 0.435], [10.888, 9.685, 6.317], [2.324, 1.491, 13.085], [10.078, 3.645, 13.762], [8.358, 8.762, 9.249], [0.797, 0.199, 10.009], [3.716, 9.458, 0.435], [12.133, 2.207, 1.852], [11.7, 5.897, 1.901], [14.338, 13.598, 0.461], [13.425, 3.398, 8.031], [11.341, 11.351, 0.812], [5.072, 6.777, 9.575], [10.502, 6.185, 10.891], [2.412, 4.623, 11.175], [1.799, 8.19, 4.967], [3.88, 10.056, 10.965], [7.194, 10.111, 5.611], [13.087, 8.49, 3.888], [6.849, 11.884, 9.691], [13.92, 8.087, 7.829], [4.093, 12.336, 2.722], [0.917, 13.628, 6.41], [8.773, 6.988, 14.251], [6.017, 13.766, 5.702], [11.999, 9.122, 12.095], [4.358, 13.665, 11.537], [10.075, 6.314, 7.379], [10.233, 13.757, 10.243], [12.137, 0.339, 3.288], [7.931, 4.344, 9.865], [6.955, 0.844, 9.256], [4.688, 3.369, 8.853], [9.391, 12.686, 4.828], [10.726, 0.138, 13.463], [13.071, 11.529, 9.418], [4.706, 8.797, 3.675], [7.155, 6.248, 3.306], [0.98, 2.699, 4.779], [3.431, 3.881, 6.903], [4.081, 1.792, 2.019], [4.228, 5.879, 6.009], [0.478, 11.582, 12.349], [13.992, 11.752, 3.359], [7.179, 10.458, 1.301], [8.843, 10.688, 12.654], [10.128, 1.85, 7.473], [4.727, 6.886, 12.989], [14.189, 4.186, 13.945], [1.064, 7.562, 13.345], [9.463, 8.668, 3.039]]}}, "run_times": ["melt and quench on a learned NEP in LAMMPS, and an anneal on PET-MAD-S 1.6, 6 runs (100 atoms): 1,158 to 1,281 s each on 4 vCPUs (AMD EPYC).", "r²SCAN+rVV10 relaxation in VASP, 6 runs (100 atoms): 591 to 2,623 s each on 16 vCPUs (AMD EPYC, Intel Xeon).", "r²SCAN response to a field in VASP, 3 runs (100 atoms): 1,380 to 2,401 s each on 16 vCPUs (AMD EPYC, Intel Xeon).", "r²SCAN+rVV10 force constants in VASP, 3 runs (100 atoms): 415 to 450 s each on 16 vCPUs (AMD EPYC, Intel Xeon).", "r²SCAN+rVV10 elastic constants in VASP, 6 runs (100 atoms): 533 to 1,051 s each on 16 vCPUs (AMD EPYC, Intel Xeon).", "HSE06 levels in VASP, 4 runs (100 atoms): 165 to 238 s each on 16 vCPUs (AMD EPYC, Intel Xeon).", "r²SCAN optical spectrum in VASP, 4 runs (100 atoms): 398 to 748 s each on 16 vCPUs (AMD EPYC, Intel Xeon).", "r²SCAN response to a field in VASP, with no result: 75 s on 16 vCPUs (AMD EPYC)."]}